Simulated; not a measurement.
{"formula": "K3ErTm2Se6", "space_group": "C2/m", "property": "band gap", "method": {"name": "HSE06, without phonons or spin–orbit coupling", "program": "our DFT code", "known_error": "In our tests on six semiconductors with 4f electrons in the core, HSE06's gap was narrower than the measured one, mostly an edge of absorption, by 0.35 eV on average and by up to 0.6."}, "notes": ["HSE06's band edges were sought on its k-mesh, at points where the ground state's bands lie at or near their edges, and where its own levels pointed to a narrower gap. So a place that symmetry doesn't fix is usually taken from those bands, and is only rough.", "Real 4f levels can lie within the gap, and absorb light below it.", "Coordinates of k are in the reciprocal axes of the conventional cell.", "The remaining notes are on the crystal's structure and ground state.", "Er and Tm are calculated as trivalent, with their 4f electrons held in the core, so those moments and levels are left out. Their PAW files are pslibrary's, regenerated with an added f projector that was set by agreement with VASP.", "Tm's empty 4f level may really lie below the conduction band, and narrow the gap."], "values": {"band_gap_eV": 2.76, "gap_type": "indirect", "valence_top_at": "Γ", "conduction_bottom_at": "zone-boundary point k = (0, 1, 0)", "least_direct_gap_eV": 3.34, "least_direct_gap_at": "near k = (0, 0.89, 0)"}, "structure": {"cell": {"a": 7.133, "b": 12.354, "c": 7.911, "beta": 107.5}, "sites": [["K", "2a", 0, 0, 0], ["K", "4g", 0, 0.3336, 0], ["Er", "2d", 0, 0.5, 0.5], ["Tm", "4h", 0, 0.1667, 0.5], ["Se", "4i", 0.234, 0, 0.7051], ["Se", "8j", 0.2357, 0.3328, 0.7052]], "relaxed_in": "r²SCAN+rVV10", "starting_structure": "a calculated one from the Alexandria database"}, "ground_state": {"method": "r²SCAN+rVV10", "program": "our DFT code", "energy_above_hull_meV_per_atom": 0, "band_gap_eV": 2.29, "magnetic_order_without_4f_moments": "none"}, "run_times": {"this_property": ["Our DFT code, HSE06 single point with band energies (12 atoms, 30 k-points, bands at 5 k-points): 5.5 min on 16 vCPUs (Intel Xeon)."]}}